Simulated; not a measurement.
{"formula": "MgNi2Sn", "space_group": "Fm-3m", "property": "surface energy and work function", "of": {"face": "(1 0 0)", "terminations": ["2 Ni, with MgSn at 1.53 Å beneath it as cut", "MgSn, with 2 Ni at 1.53 Å beneath it as cut"]}, "method": {"name": "r²SCAN on a slab", "program": "dft", "known_error": "In our r²SCAN tests, work functions were 0.2 eV too low on average and up to 0.7 (37 faces of 16 crystals), and five elements' mean surface energies within 21% of measurement; compounds' are untested."}, "notes": ["The slab has no spin, so any moment that Ni would take up at the face is left out.", "The surface stress is rough: in our test on one face of a metal, it went from 0.8 to 1.9 N/m with the mesh and the thickness.", "The cut breaks 21.4 Mg–Ni (2.65 Å), 21.4 Ni–Sn (2.65 Å), 10.7 Mg–Sn (3.05 Å) and 10.7 Ni–Ni (3.05 Å) bonds per nm², for the two new faces together.", "The slab's two sides differ, so its energy and stress are their means, and any pair of numbers is in the order of the terminations.", "The slab is bare and stoichiometric. A learned potential (PET-OMat) chose its cut and starting positions, from which r²SCAN relaxed it, with its middle held. A reconstruction may have been missed, and no other thickness was tried.", "The values leave out spin–orbit coupling."], "structure": {"cell": {"a": 6.11}, "sites": [["Mg", "4a", 0, 0, 0], ["Ni", "8c", 0.25, 0.25, 0.25], ["Sn", "4b", 0.5, 0.5, 0.5]], "relaxed_in": "r²SCAN", "starting_structure": "a measured one from the Crystallography Open Database", "slab": {"atoms": 20, "thickness_A": 15.3, "surface_cell": {"a": 4.32, "b": 4.32, "gamma": 90.0}}}, "values": {"mean_surface_energy_J_per_m2": 1.69, "work_function_eV": [4.51, 3.84], "mean_tensile_surface_stress_averaged_over_directions_N_per_m": 1.4, "outer_atoms_move_out_from_slab_middle_A": [{"Ni": -0.18}, {"Mg": 0.04, "Sn": 0.03}]}, "ground_state": {"method": "r²SCAN", "program": "dft", "energy_above_hull_meV_per_atom": 14, "magnetic_order": "none"}, "notes_on_the_results": {"notes": ["Another cut of this face gives 1.68 J/m²."]}, "run_times": {"this_property": ["The learned potential PET-OMat, first guess at the structure, which DFT may not use (4 atoms): 10 s on 4 vCPUs (AMD EPYC).", "The learned potential PET-OMat, screening and relaxations of candidate slabs, 3 runs (at most 112 atoms): from 28 s (1 face) to 71 s (8 faces) on 16 vCPUs, summing to 2.3 min.", "r²SCAN relaxation in a fixed cell (28 atoms, 54 k-points, cell with vacuum, 4 steps): 2.4 min on 4 vCPUs (Intel Xeon Platinum 8488C).", "r²SCAN single point, 3 runs: from 29 s (4 atoms, 3,211 k-points) to 96 s (28 atoms, 117 k-points, cell with vacuum) on 4 vCPUs, summing to 2.6 min.", "r²SCAN relaxation in a fixed cell, 4 runs (cell with vacuum): from 13 s (16 atoms, 81 k-points, 4 steps) to 46 s (40 atoms, 45 k-points, 4 steps) on 16 vCPUs (AMD EPYC), summing to 1.8 min.", "r²SCAN single point, 2 runs: 32 s (4 atoms, 3,718 k-points) and 42 s (16 atoms, 169 k-points, cell with vacuum) on 4 vCPUs (AMD EPYC).", "r²SCAN single point, 5 runs: from 22 s (20 atoms, 169 k-points, cell with vacuum) to 58 s (40 atoms, 91 k-points, cell with vacuum) on 16 vCPUs (AMD EPYC), summing to 3.4 min.", "Together these used 2.4 vCPU-hours.", "These runs were for 5 cuts of its faces together."]}}